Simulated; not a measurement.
{"formula": "RbMo(SO4)2", "space_group": "P-3", "property": "lattice thermal conductivity", "of": {"temperature_K": 300}, "method": {"name": "the phonons' Boltzmann equation with three-phonon, four-phonon and isotope scattering but none by spins, and wave-like tunnelling between branches, on forces from r²SCAN+U", "program": "The DFT code, and phono3py 4.13, with our own scripts for the force constants, the four-phonon rates and the isotopes' scattering", "known_error": "In our test of r²SCAN near 300 K on 44 crystals that are bonded in three dimensions, it lay typically 13% above single crystals' measured values and 50% above polycrystals', and one in ten was off by a factor of 2. None of those was a metal or a magnet, or held hydrogen. Our first tests had four-phonon rates from the quartic constants alone. With this record's method, on r²SCAN's or r²SCAN+rVV10's forces from the DFT code, 68 crystals' conductivities near 300 K lay a median of 12% above their measured values, and missed them by a factor of 1.3 on average. Most of those have no molecular ion."}, "notes": ["The crystal is taken as perfectly ordered, and any mixing of its elements on one kind of site, as in a solid solution, would usually lower the conductivity, and greatly if their masses differ widely.", "The conductivity is a mean over directions, for the perfect lattice as it is at 0 K, whether or not that survives to this temperature.", "The force constants were fitted to the forces in 118 randomly displaced supercells, with Born charges found by perturbation theory with PBEsol+U, on the crystal as relaxed in that, with a U of 4.38 eV on Mo.", "The forces are those of the ferromagnetic state that was calculated, at 0 K. Heat that the spins carry is left out, and so is their scattering of phonons. That scattering would lower the lattice's part, above all where the spins are disordered. In our test at 300 K, MnF₂, MnO and MnTe, and NiO and Fe₂O₃ with a U, came out at 0.7 to 1.4 times their measured conductivities, but Cr₂O₃ at 3.4 times.", "The strongest bonds set the cubic forces' share, which says little of a loosely held atom.", "The carriers' medians are weighted by the heat that each mode carries, and that of the free path needn't be the product of the other two. These medians follow whichever modes still carry the heat, so more scattering can raise them.", "The carriers' speed along a direction is only its part that way, and the figures that name no direction are of the mean.", "Branches are counted from the lowest at each wavevector.", "The phonons' mesh has 847 wavevectors, and a listed mode's share of the heat is that of all its equivalent wavevectors together. The modes nearest Γ also stand for the longer waves that the mesh misses, so their shares, and those of the lowest frequencies, depend on the mesh. The four-phonon rates are sampled at random, so the lifetime and share of a mode that is scattered mostly that way can be far off.", "Tunnelling between branches is in the conductivity, and is left out of the shares of the heat and of the medians.", "An element's sites are numbered in the order in which the structure lists them.", "The heat capacity and the diffusivity too are the vibrations' alone.", "Wavevectors q are in the reciprocal axes of the conventional cell.", "The remaining notes are on the crystal's structure and ground state.", "The gap in r²SCAN+U may be too narrow, but a U on Mo or W can also open a gap in a crystal that is really a metal.", "r²SCAN+U can choose the wrong magnetic order, or give one to a crystal that really has none."], "caution": "The crystal's structure or ground state is in some doubt; see the notes after the results.", "structure": {"cell": {"a": 4.916, "c": 8.477}, "sites": [["Rb", "1a", 0, 0, 0], ["Mo", "1b", 0, 0, 0.5], ["S", "2d", "1/3", "2/3", 0.2878], ["O", "2d", "1/3", "2/3", 0.1168], ["O", "6g", 0.0636, 0.3686, 0.3476]], "relaxed_in": "r²SCAN+U (U = 2.7 eV on Mo)", "starting_structure": "a calculated one from the Alexandria database"}, "values": {"conductivity_W_per_m_K": 1.5, "conductivity_by_axis_W_per_m_K": {"a": 1.9, "b": 1.9, "c": 0.66}, "isotopically_pure_conductivity_W_per_m_K": 1.5, "conductivity_in_100_nm_grains_W_per_m_K": 1.3, "conductivity_by_axis_within_one_100_nm_grain_W_per_m_K": {"a": 1.6, "b": 1.6, "c": 0.57}, "frequency_below_which_heat_is_carried_in_100_nm_grains_cm-1": {"50%": 62, "90%": 317}, "percent_of_heat_by_the_lowest_three_branches_in_100_nm_grains": 55, "lattice_thermal_diffusivity_mm2_per_s": 0.8, "isochoric_heat_capacity_MJ_per_m3_K": 1.85, "heat_carriers": {"median_free_path_nm": 6.2, "median_speed_km_per_s": 2.2, "median_lifetime_ps": 2.7, "percent_of_heat_capacity_that_carries_half_the_heat": 2.0}, "heat_carriers_along_the_best_direction": {"median_speed_km_per_s": 1.7, "median_lifetime_ps": 2.4, "percent_of_heat_capacity_that_carries_half_the_heat": 1.5}, "heat_carriers_along_the_worst_direction": {"median_speed_km_per_s": 1.5, "median_lifetime_ps": 4.7, "percent_of_heat_capacity_that_carries_half_the_heat": 0.38}, "frequency_below_which_heat_is_carried_cm-1": {"50%": 50, "90%": 273}, "percent_of_heat_by_frequency_cm-1": {"0 to 50": 49, "50 to 100": 25, "100 to 150": 6, "150 to 200": 5, "200 to 250": 4, "250 to 300": 2, "300 to 350": 3, "350 to 400": 2, "400 to 450": 0, "over 450": 5}, "percent_of_heat_by_branch": {"1": 17, "2": 19, "3": 25, "4": 5, "5": 5, "6": 5, "7 to 36": 25}, "modes_that_carry_the_most_heat": [{"branch": 3, "at": "q = (1/11, 0, 0)", "equivalent_wavevectors": 6, "frequency_cm-1": 30, "speed_km_per_s": 4.1, "lifetime_ps": 23, "percent_of_heat": 9.8}, {"branch": 2, "at": "q = (1/11, 0, 0)", "equivalent_wavevectors": 6, "frequency_cm-1": 20, "speed_km_per_s": 2.7, "lifetime_ps": 16, "percent_of_heat": 3.1}, {"branch": 3, "at": "q = (1/11, 0, 1/7)", "equivalent_wavevectors": 6, "frequency_cm-1": 38, "speed_km_per_s": 4.0, "lifetime_ps": 7.0, "percent_of_heat": 2.3}, {"branch": 1, "at": "q = (1/11, 0, 0)", "equivalent_wavevectors": 6, "frequency_cm-1": 17, "speed_km_per_s": 2.5, "lifetime_ps": 14, "percent_of_heat": 2.2}, {"branch": 2, "at": "q = (0, 1/11, 1/7)", "equivalent_wavevectors": 6, "frequency_cm-1": 25, "speed_km_per_s": 2.7, "lifetime_ps": 12, "percent_of_heat": 1.8}, {"branch": 3, "at": "q = (0, 1/11, 1/7)", "equivalent_wavevectors": 6, "frequency_cm-1": 36, "speed_km_per_s": 3.9, "lifetime_ps": 5.6, "percent_of_heat": 1.8}, {"branch": 1, "at": "q = (0, 1/11, 1/7)", "equivalent_wavevectors": 6, "frequency_cm-1": 19, "speed_km_per_s": 2.0, "lifetime_ps": 20, "percent_of_heat": 1.6}, {"branch": 3, "at": "q = (0, 0, 1/7)", "equivalent_wavevectors": 2, "frequency_cm-1": 17, "speed_km_per_s": 2.9, "lifetime_ps": 27, "percent_of_heat": 1.5}], "heat_capacity_weighted_anharmonic_linewidth_percent_of_frequency": 3.6, "cubic_forces_at_classical_thermal_displacements_percent_of_harmonic": 13, "four_phonon_percent_of_heat_carrying_phonons_scattering": 19, "tunnelling_percent_of_conductivity": 14}, "ground_state": {"method": "r²SCAN+U", "program": "dft", "energy_above_hull_meV_per_atom": 0, "magnetic_order": "ferromagnetic", "kind_of_order_is_decided_in_this_method": false}, "notes_on_the_results": {"notes": ["The isotopes' scattering is by Tamura's formula, with each atom's density of modes from our own sum over 27,777 wavevectors, in place of phono3py's widths.", "The four-phonon rates are our own sum of the golden rule. Beside the quartic constants, their amplitude has the cubic ones in second order, which cancel much of the quartic term where stiff bonds swing.", "Resonances, which the three-phonon rates already count, are subtracted from the four-phonon ones, and a rate that then falls below zero is set to zero.", "The conductivity would be 22% higher without four-phonon scattering, and 1% lower in the relaxation-time approximation.", "Our own correction for the longest sound waves, which phono3py's mesh samples poorly, gives 10% of the conductivity.", "The grains' walls are taken to scatter every phonon. The conductivity in grains includes 0.20 W/(m K) of tunnelling, which was calculated again with the walls' scattering added to the modes' widths. The values by axis within one grain include tunnelling.", "Tunnelling isn't calculated again for the mean values without four-phonon scattering and with one isotope of each element, but is held at 0.20 W/(m K).", "By the fitted force constants, the lowest optical mode at Γ is 65 cm⁻¹, moving the atoms mostly perpendicular to c, with 64% of its kinetic energy on Rb and 24% on O (23% on O2); and the lowest mode of the waves that double the cell, at A, is 39 cm⁻¹, moving the atoms mostly perpendicular to c, with 45% of its kinetic energy on O (41% on O2), 35% on Mo and 20% on S. Under 40 cm⁻¹ the fit can be off by tens of cm⁻¹, and can hide a weak instability. A mode can be low because its atoms are heavy, so these shares needn't show which atom is held most loosely.", "A separate calculation of its harmonic spectrum, by frozen waves, found no imaginary mode at its own wavevectors.", "The remaining notes are on the crystal's structure and ground state.", "The magnetic order is undecided, since the lowest states are too close to rank with confidence."]}, "run_times": {"this_property": ["Drawing of randomly displaced supercells: 1 s on 4 vCPUs (Intel Xeon).", "r²SCAN+U single point, 104 runs (spin-polarised): from 7 s (36 atoms, 2×2×2 k-mesh) to 31 s (60 atoms, 6 k-points) on 16 vCPUs, summing to 30 min.", "r²SCAN+U single point, 18 runs (36 atoms, 6 k-points, spin-polarised): 16 to 45 s each on 4 vCPUs (Intel Xeon), summing to 9.8 min.", "PBEsol+U single point, 2 runs (12 atoms, spin-polarised): 8 s (75 k-points) and 18 s (243 k-points) on 4 vCPUs (Intel Xeon).", "PBEsol+U relaxation (12 atoms, 75 k-points, spin-polarised, 6 steps): 10 s on 16 vCPUs (Intel Xeon).", "PBEsol+U single point with band energies, 3 runs (12 atoms, 243 k-points, spin-polarised): from 8 s (bands at 98 k-points) to 16 s (bands at 83 k-points) on 16 vCPUs, summing to 34 s.", "PBEsol+U DFPT permittivity and Born charges with their ground state (12 atoms, 75 k-points, further k-points of its own for the field's response, spin-polarised): 17 s on 16 vCPUs (Intel Xeon).", "phono3py and our own script, phonon Boltzmann transport with three-phonon scattering and randomly sampled four-phonon processes, after a fit of force constants to given forces (12 atoms, 847 three-phonon q-points): 15 min on 16 vCPUs (AMD EPYC).", "Together these used 13 vCPU-hours."]}}